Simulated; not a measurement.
{"formula": "RbFeCr2O8", "space_group": "Pnma", "property": "effective masses", "method": {"name": "r²SCAN+U without spin–orbit coupling or phonons, as the bare bands' conductivity masses, averaged over each edge's carriers at 300 K", "program": "The DFT code and BoltzTraP2 26.3.1"}, "notes": ["A carrier's mass is the harmonic mean over directions.", "The distance to the next band is the least at one k-point, among the states within 0.1 eV of the edge.", "The moments are held in their order, which a real crystal may have lost at 300 K. Another order, even of nearly the same energy, can halve or double a heavy mass.", "Values are capped at 50 mₑ. A heavier mass is only rough, and the interpolation's noise can make it far too light.", "These masses can depend strongly on the U, and with the same U two codes differed by a quarter in one of our tests. Real carriers in such a crystal may hop as small polarons, which are left out.", "Coordinates of k are in the reciprocal axes of the conventional cell.", "The remaining notes are on the crystal's structure and ground state.", "In our tests on oxides, the gap in r²SCAN with a U missed measured ones by 0.5 eV on average, and was about as often too wide as too narrow.", "r²SCAN+U can choose the wrong magnetic order, or give one to a crystal that really has none."], "caution": "Some of these results are doubtful; see the notes after them.", "values": {"electron_mass_mₑ": 15, "electron_masses_by_direction_mₑ": {"along b": 6.2, "along c": 32, "along a": "over 50"}, "electron_density_of_states_mass_mₑ": 17, "effective_density_of_conduction_states_at_300_K_per_cm3": 1.8e+21, "conduction_bottom_at": "near k = (0, 0.23, 0.5)", "distance_to_the_next_conduction_band_of_its_spin_eV": 0.0, "hole_mass_mₑ": 8.6, "hole_masses_by_direction_mₑ": {"along b": 4.0, "along a": 13, "along c": 42}, "hole_density_of_states_mass_mₑ": 7.9, "effective_density_of_valence_states_at_300_K_per_cm3": 5.6e+20, "valence_top_at": "Γ", "distance_to_the_next_valence_band_of_its_spin_eV": 0.0}, "structure": {"cell": {"a": 14.593, "b": 5.467, "c": 8.803}, "sites": [["Rb", "4c", 0.1221, 0.25, 0.0487], ["Fe", "4c", 0.1576, 0.25, 0.506], ["Cr", "4c", 0.3373, 0.25, 0.2545], ["Cr", "4c", 0.4359, 0.25, 0.8155], ["O", "4c", 0.0298, 0.25, 0.5822], ["O", "4c", 0.2862, 0.25, 0.4239], ["O", "4c", 0.4448, 0.25, 0.28], ["O", "4c", 0.4594, 0.25, 0.6379], ["O", "8d", 0.1259, 0.5029, 0.3536], ["O", "8d", 0.1941, 0.5041, 0.6576]], "relaxed_in": "r²SCAN+U (U = 2.5 eV on Fe and 1 eV on Cr)", "starting_structure": "a calculated one from the Materials Project"}, "ground_state": {"method": "r²SCAN+U", "program": "dft", "energy_above_hull_meV_per_atom": 0, "magnetic_order": "antiferromagnetic"}, "notes_on_the_results": {"notes": ["Electrons, whose edge lies at a point near k = (0, 0.23, 0.5): 6.24 mₑ along b, 31.9 along c and 77 along a, with a harmonic mean of 14.7. Their density-of-states mass, with all bands and valleys, is 17.3 mₑ. At the edge's own wavevector, the next band of its spin lies 0.01 eV higher. Among the states within 0.1 eV of the edge, that vertical distance falls to zero."], "on_the_method": {"known_error": "We have no test on magnets or on bands as narrow as its electrons' and holes', whose masses depend strongly on the functional and the U, and whose real carriers often hop as small polarons."}}, "run_times": {"this_property": ["r²SCAN+U single point with band energies, 8 runs (48 atoms, 60 k-points, spin-polarised): from 49 s (bands at 1 k-point) to 6.3 min (bands at 160 k-points) on 16 vCPUs, summing to 29 min.", "BoltzTraP2, band interpolation and Boltzmann transport (48 atoms, 44 bands, 205 irreducible k-points): 8 s on 4 vCPUs (AMD EPYC).", "Together these used 7.7 vCPU-hours."]}}